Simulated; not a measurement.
{"formula": "Li4PmTm3Se8", "space_group": "R-3m", "property": "effective masses", "method": {"name": "r²SCAN without spin–orbit coupling or phonons, as the bare bands' conductivity masses, averaged over each edge's carriers at 300 K", "program": "Our DFT code and BoltzTraP2 26.3.1", "known_error": "We have no test with 4f electrons in the core, and in our tests against HSE06 with spin–orbit coupling, r²SCAN's mean masses were 8% off for the electrons of 12 semiconductors and 13% off for the holes of nine, which were mostly too light."}, "notes": ["A carrier's mass is the harmonic mean over directions.", "The distance to the next band is the least at one k-point, among the states within 0.1 eV of the edge.", "Real 4f levels, which are left out, can lie within the gap, and then take the place of a band edge.", "The calculated cell is nearly 4 copies of a smaller one. That folds the bands, so the next band can be the same one, brought from another wavevector.", "The remaining notes are on the crystal's structure and ground state.", "Pm and Tm are calculated as trivalent, with their 4f electrons held in the core, so those moments and levels are left out. Their PAW files are pslibrary's, regenerated with an added f projector that was set by agreement with VASP.", "Tm's empty 4f level may really lie below the conduction band, and narrow the gap.", "The gap in r²SCAN is typically 20 to 30% too narrow, by our tests."], "structure": {"cell": {"a": 8.09, "c": 19.449}, "sites": [["Li", "3a", 0, 0, 0], ["Li", "9e", 0.5, 0, 0], ["Pm", "3b", 0, 0, 0.5], ["Tm", "9d", 0.5, 0, 0.5], ["Se", "6c", 0, 0, 0.2491], ["Se", "18h", 0.1621, 0.8379, 0.0828]], "relaxed_in": "r²SCAN", "starting_structure": "a calculated one from the Alexandria database"}, "values": {"electron_mass_mₑ": 0.49, "electron_masses_by_direction_mₑ": {"in the ab plane": 0.44, "along c": 0.62}, "electron_density_of_states_mass_mₑ": 0.94, "effective_density_of_conduction_states_at_300_K_per_cm3": 2.3e+19, "distance_to_the_next_conduction_band_eV": 0.0, "hole_mass_mₑ": 0.78, "hole_masses_by_direction_mₑ": {"in the ab plane": 1.8, "along c": 0.36}, "hole_density_of_states_mass_mₑ": 2.2, "effective_density_of_valence_states_at_300_K_per_cm3": 8.2e+19, "distance_to_the_next_valence_band_eV": 0.0}, "ground_state": {"method": "r²SCAN", "program": "our DFT code", "energy_above_hull_meV_per_atom": 5, "magnetic_order_without_4f_moments": "none"}, "notes_on_the_results": {"notes": ["Two bands meet at the conduction bottom, to within 5 meV."]}, "run_times": {"this_property": ["Our DFT code, r²SCAN single point with band energies, 2 runs (16 atoms, 3×3×3 k-mesh): 6 s (bands at 1 k-point) and 10 s (bands at 26 k-points) on 4 vCPUs (AMD EPYC).", "Our DFT code, r²SCAN single point with band energies, 5 runs (16 atoms, 3×3×3 k-mesh): from 9 s (bands at 41 k-points) to 25 s (bands at 320 k-points) on 16 vCPUs (Intel Xeon), summing to 96 s.", "BoltzTraP2, band interpolation and Boltzmann transport (16 atoms, 6 bands, 392 irreducible k-points): 20 s on 4 vCPUs (AMD EPYC).", "Together these used 28 vCPU-minutes."]}}